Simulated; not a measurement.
{"formula": "LaUZn2Sb2O2", "space_group": "P4mm", "property": "altermagnetism and spin splitting", "method": {"name": "r²SCAN", "program": "dft", "known_error": "Its classing of a given order agreed with a second analysis for all 137 antiferromagnets in our tests, so it is as sure as the calculated order and structure."}, "notes": ["These values belong to the calculated collinear order, which may well not be the real one, and another order would have others.", "The values leave out spin–orbit coupling.", "The remaining notes are on the crystal's structure and ground state.", "A partly filled 5f shell has several states in r²SCAN, and a calculation can end in one that is up to 0.1 eV per atom above the lowest, with another gap and another ranking of the magnetic orders. In our tests, r²SCAN's volumes for metals with moments on uranium ran from 4% too small to 7% too large.", "The moments on uranium are the spins alone, without the orbital moment, which opposes the spin and is usually as large or larger. The real moments on uranium, and their order, may be quite different, and in many such metals they vanish.", "r²SCAN puts the filled 5f levels of uranium too high and the empty ones too low, so the real gap may be much wider than r²SCAN's.", "r²SCAN can choose the wrong magnetic order, or give one to a crystal that really has none."], "caution": "The crystal's structure or ground state is in some doubt; see the notes after the results.", "values": {"is_altermagnet": false, "largest_spin_moment_within_a_sphere_μB": 2.26}, "structure": {"cell": {"a": 4.169, "c": 9.593}, "sites": [["La", "1a", 0, 0, 0], ["U", "1b", 0.5, 0.5, 0.2469], ["Zn", "2c", 0.5, 0, 0.6217], ["Sb", "1a", 0, 0, 0.4419], ["Sb", "1b", 0.5, 0.5, 0.8041], ["O", "2c", 0.5, 0, 0.1292]], "relaxed_in": "r²SCAN", "starting_structure": "a calculated one from the Open Quantum Materials Database"}, "ground_state": {"method": "r²SCAN", "program": "dft", "energy_above_hull_meV_per_atom": 56, "magnetic_order": "antiferromagnetic", "kind_of_order_is_decided_in_this_method": false}, "notes_on_the_results": {"notes": ["In the calculated order, spins are opposed in 3/4 of the U–U pairs at 4.17 Å and in half at 5.90 Å. The real crystal's pattern can be another.", "It isn't an altermagnet, since a translation takes one spin's atoms to the other's, which makes the two spins' bands the same at every k-point. None of the orders that were searched is one.", "The remaining notes are on the crystal's structure and ground state.", "The magnetic order is undecided, since the lowest states are too close to rank with confidence.", "In its magnetic order, a distortion shifts atoms by up to 0.03 Å, which is averaged out in the structure that is given."]}}